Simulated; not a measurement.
{"subject": "Diffusion of one O adatom on Ag(111)", "series": ["Adatoms on Ag(111), in which the adatom changes", "O adatoms on metals' close-packed faces, in which the substrate's metal changes"], "substrate": "The cell has Ag₆₄ and one adatom, in 11.53 × 11.53 Å at 60°, and is 22.6 Å high. It was cut from the fcc crystal (a = 4.077 Å in r²SCAN+rVV10), with close-packed rows along x, and its lowest 32 atoms are held. The clean slab was relaxed in each semilocal method, also from one random shake, which found nothing lower by over 0.02 eV. No other reconstruction was tried, whatever the real face does.", "method": {"r²SCAN+rVV10": "Plane-wave PAW in the DFT code, with a cutoff of 570 eV (the middle of a smooth one), 3 × 3 k-points centred on Γ, Gaussian smearing of 0.15 eV extrapolated to zero, and a dipole correction. Sites and saddles were run without spin, unless a test of each found a lower magnetic state. Each site and saddle is converged to 0.03 eV/Å on DFT's own forces, and each saddle's DFT curvature along its path is negative or nearly zero, unless a doubt says otherwise. Forces had an SCF tolerance of 1e-6 eV an atom, which is looser than the default. Each energy had the default, and the program's search for lower electronic states.", "PBEsol": "Converged in the same way at its own lattice constant (-0.6%), with a cutoff of 510 eV. Its points began at r²SCAN+rVV10's, and it had no search of its own for other sites or paths.", "RPBE": "Converged in the same way at its own lattice constant (+3.3%), with a cutoff of 510 eV. Its points began at r²SCAN+rVV10's, and it had no search of its own for other sites or paths.", "search": "The learned potential PET-MAD-S v1.6.0, corrected to this case's 9 r²SCAN+rVV10 points, proposed the structures. From 6 unlike places it found 2 sites and traced 2 paths between sites. Exchange with the surface's atoms isn't covered. Every energy here is DFT's, but which sites a saddle joins, and the stability of each point in other directions, rest on that corrected potential.", "left_out": "The energies have no zero-point or thermal part, and no spin–orbit coupling. The cell is neutral, and the surface has no defects but those named."}, "known_errors": ["Against 87 measured barriers on flat faces, mostly of metals, r²SCAN+rVV10's median error is 26% (0.08 eV), more often too high than too low, which misses our mark of 20%. Between cases that share an adatom or a substrate and differ by over 0.1 eV, it has the right order in 169 of 186 pairs, with a mean error of 47% of the mean difference. The measurements have errors too, and those of different laboratories sometimes differ severalfold. On the 67 that all three have, the median errors are 25% in r²SCAN+rVV10, 26% in PBEsol and 19% in RPBE.", "Against 26 measured adsorption energies of metal atoms, nearly all on metals, r²SCAN+rVV10's median error is 26% (0.53 eV; always guessing the measured median gives 15%), and it binds too strongly in 21. That misses our mark of 10%.", "A harder search from other starts, begun on another potential, was made for 24 random cases of this sort. It changed none of 31 barriers by over 0.03 eV, and 2 more had a value in only one of the searches. Rearranged structures are only met by chance, and it met one over 0.1 eV below the usual search's lowest in 1 of those cases. In one its lowest site was 1.6 eV (20%) higher.", "In 15 random cases on flat metals, two more layers with a finer k-mesh and more vacuum changed barriers by a mean of 0.01 eV (2% of their mean size) and at most 0.03 eV, and adsorption energies by a mean of 0.04 eV (1% or less of their mean size) and at most 0.14 eV. In 1 case the larger cell gave no barrier. In one more the two cells' lowest sites were unlike structures, 2.8 eV apart.", "In 11 random cases on flat metals, a wider cell changed barriers by a mean of 0.01 eV (3% of their mean size) and at most 0.07 eV, and adsorption energies by a mean of 0.04 eV (1% of their mean size) and at most 0.11 eV. In one more the two cells' lowest sites were unlike structures, 1.1 eV apart."], "meanings": "An adsorption energy is from the clean slab and the free atom, and is negative where the atom binds. A barrier for hopping is the highest saddle on the lowest route that was found from the adatom's lowest site to a copy of it, less that site's energy. A structure counts as rearranged, and not as a site, if an atom of the slab has left its place, or if the adatom lies over 2 Å below where it would touch the slab from above (by covalent radii).", "energies_eV": {"barrier for hopping, in the easiest direction": {"r²SCAN+rVV10": 0.33, "PBEsol": 0.346, "RPBE": 0.303}, "adsorption energy": {"r²SCAN+rVV10": -3.326, "PBEsol": -3.822, "RPBE": -3.03}}, "agreement_between_methods": ["The barrier for hopping spans 0.043 eV among these 3 methods, or 13% of their mean size.", "The adsorption energy spans 0.792 eV among these 3 methods, or 23% of their mean size.", "They agree on the sign of each energy that more than one of them gives."], "rates_per_second": {"about": "At 25, 100, 250 and 400 °C, for crossing one copy of that saddle from the site that its barrier counts from, by transition-state theory with no tunnelling or recrossing. Every method takes r²SCAN+rVV10's prefactors, which treat the adatom alone, on a held slab, as a quantum harmonic oscillator. The prefactors haven't been checked against measurements, and an error of 0.1 eV in a barrier changes a rate 49-fold at 25 °C and 5.6-fold at 400 °C.", "hopping, in the easiest direction": {"prefactor": "7.8e12, 7.7e12, 7.7e12, 7.6e12 (from vibrations of 9.8, 9.8 and 11.2 THz at the site, and 11.3 and 12.6 THz across the saddle)", "r²SCAN+rVV10": "2.1e7, 2.7e8, 5.1e9, 2.6e10", "PBEsol": "1.1e7, 1.6e8, 3.6e9, 2.0e10", "RPBE": "5.9e7, 6.3e8, 9.2e9, 4.1e10", "fastest_over_slowest": "5.3, 3.8, 2.6, 2.1"}}, "routes_in_r²SCAN+rVV10": {"barrier for hopping, in the easiest direction": "Routes of this height span the whole plane. On the corrected potential one of them has 2 moves, of 1.7 and 1.7 Å, and advances by (1.4, 2.5) Å."}, "sites_and_saddles_in_r²SCAN+rVV10": {"lowest site": {"place": "an fcc hollow (above no atom of the second layer)", "nearest_neighbours_A": "3 Ag at 2.12", "height_over_the_clean_slab's_outermost_atom_A": 1.21, "most_displaced_atom_of_the_slab": "Ag, by 0.12 Å", "adatom's_Bader_charge_e": -0.94, "adatom's_Hirshfeld_moment_muB": 0.0, "change_in_the_work_function_eV": 0.27, "atoms_around_the_adatom_A": "O 0.00 0.00 0.00; Ag -1.54 -0.89 -1.16; Ag 0.00 1.77 -1.16; Ag 1.54 -0.89 -1.16; Ag -2.91 1.68 -1.24; Ag 0.00 -3.36 -1.24; Ag 2.91 1.68 -1.24; Ag 0.00 -1.65 -3.54; Ag 1.43 0.83 -3.54; Ag -1.43 0.83 -3.54"}, "saddle of the hop": {"energy_over_the_lowest_site_eV": 0.33, "place": "a bridge", "nearest_neighbours_A": "2 Ag at 2.08", "height_over_the_clean_slab's_outermost_atom_A": 1.22, "most_displaced_atom_of_the_slab": "Ag, by 0.22 Å", "adatom's_Bader_charge_e": -0.94, "adatom's_Hirshfeld_moment_muB": 0.0, "change_in_the_work_function_eV": 0.27, "adatom's_rough_share_of_the_motion_along_the_path": 0.88, "atoms_around_the_adatom_A": "O 0.00 0.00 0.00; Ag 0.78 -1.47 -1.24; Ag -0.88 1.41 -1.24; Ag 1.99 1.15 -1.10; Ag -2.12 -1.22 -1.13; Ag 0.64 0.37 -3.55; Ag 0.68 3.78 -1.24; Ag 3.61 -1.30 -1.24; Ag -3.71 1.24 -1.25; Ag -0.79 -3.83 -1.25"}, "other site 1": {"energy_over_the_lowest_site_eV": 0.125, "place": "an hcp hollow (above an atom of the second layer)", "nearest_neighbours_A": "3 Ag at 2.13", "height_over_the_clean_slab's_outermost_atom_A": 1.27, "most_displaced_atom_of_the_slab": "Ag, by 0.12 Å", "adatom's_Bader_charge_e": -0.94, "adatom's_Hirshfeld_moment_muB": 0.0, "change_in_the_work_function_eV": 0.29, "atoms_around_the_adatom_A": "O 0.00 0.00 0.00; Ag -1.52 0.88 -1.20; Ag 0.00 -1.76 -1.20; Ag 1.52 0.88 -1.20; Ag 0.00 0.00 -3.58; Ag -2.91 -1.68 -1.29; Ag 2.91 -1.68 -1.29; Ag 0.00 3.36 -1.29"}}, "clean_surface": {"work_function_eV": {"r²SCAN+rVV10": 4.53, "PBEsol": 4.61, "RPBE": 4.25}, "top_layer's_d_band_centre_from_the_Fermi_level_eV": {"r²SCAN+rVV10": {"Ag": -4.45}}}, "free_atom": {"moment_muB": {"r²SCAN+rVV10": 2.0, "PBEsol": 2.0, "RPBE": 2.0}}, "run_times": ["r²SCAN+rVV10 relaxation of a bulk metal in the DFT code (1 atoms): 8 s on 8 vCPUs (AMD EPYC).", "r²SCAN+rVV10 relaxation of a clean slab (64 atoms): 305 s on 16 vCPUs (AMD EPYC).", "search for sites and paths on the learned potential PET-MAD-S v1.6.0 (65 atoms): 106 s on 8 vCPUs (AMD EPYC).", "r²SCAN+rVV10 single points that steer the search in the DFT code, 2 runs (65 atoms): 118 to 206 s each on 16 vCPUs (AMD EPYC 9755, Intel Xeon).", "search for sites and paths on the learned potential PET-MAD-S v1.6.0, corrected to the DFT points so far, 3 runs (65 atoms): 123 to 222 s each on 8 vCPUs (AMD EPYC).", "r²SCAN+rVV10 points that settle a minimum, and its search for lower states, in the DFT code, 2 runs (65 atoms): 505 to 909 s each on 16 vCPUs (AMD EPYC, Intel Xeon 6975P-C).", "r²SCAN+rVV10 points that settle a saddle, and its search for lower states, in the DFT code (65 atoms): 937 s on 16 vCPUs (Intel Xeon 6975P-C).", "r²SCAN+rVV10 single point of a clean slab, with the search for lower states, in the DFT code (64 atoms): 493 s on 16 vCPUs (Intel Xeon).", "r²SCAN+rVV10 states of a free atom in the DFT code (1 atoms): 51 s on 8 vCPUs (AMD EPYC).", "r²SCAN+rVV10 single points for the adatom's vibrations in the DFT code, 2 runs (65 atoms): 337 to 415 s each on 16 vCPUs (Intel Xeon).", "PBEsol relaxation of a bulk metal in the DFT code (1 atoms): 8 s on 8 vCPUs (AMD EPYC).", "PBEsol relaxation of a clean slab, 2 runs (64 atoms): 17 to 150 s each on 16 vCPUs (AMD EPYC).", "PBEsol single point of a clean slab, with the search for lower states, in the DFT code (64 atoms): 248 s on 16 vCPUs (AMD EPYC).", "PBEsol states of a free atom in the DFT code (1 atoms): 16 s on 8 vCPUs (AMD EPYC).", "PBEsol points that settle a minimum, and its search for lower states, in the DFT code, 2 runs (65 atoms): 312 to 389 s each on 16 vCPUs (Intel Xeon, Intel Xeon 6975P-C).", "PBEsol points that settle a saddle, and its search for lower states, in the DFT code (65 atoms): 347 s on 16 vCPUs (Intel Xeon).", "RPBE relaxation of a bulk metal in the DFT code (1 atoms): 8 s on 8 vCPUs (AMD EPYC).", "RPBE relaxation of a clean slab, 2 runs (64 atoms): 17 to 169 s each on 16 vCPUs (AMD EPYC).", "RPBE single point of a clean slab, with the search for lower states, in the DFT code (64 atoms): 499 s on 16 vCPUs (AMD EPYC).", "RPBE states of a free atom in the DFT code (1 atoms): 16 s on 8 vCPUs (AMD EPYC).", "RPBE points that settle a minimum, and its search for lower states, in the DFT code, 2 runs (65 atoms): 327 to 505 s each on 16 vCPUs (AMD EPYC, Intel Xeon).", "RPBE points that settle a saddle, and its search for lower states, in the DFT code (65 atoms): 505 s on 16 vCPUs (Intel Xeon 6975P-C)."]}